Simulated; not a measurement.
{"formula": "La2Ga2Sn", "space_group": "Cmcm", "property": "relaxed structure and formation energy", "method": {"name": "r²SCAN", "program": "dft", "known_error": "On alloys and other crystals with few anions or none in our tests, it missed measured formation enthalpies by 0.05 eV per atom and volumes by 1.5% on average. Its competing phases and elements may have used any of our builds. Put on one zero, their energies agreed within 0.13 meV per atom in nine of ten, but about one magnetic run in fifty ended in another state."}, "notes": ["A learned potential took the relaxation's first steps, and DFT finished it. No distortion of lower symmetry was looked for, except any that an order of spins or orbitals brings, so the crystal may be unstable against one.", "The values with spin–orbit coupling rest on a further run, with no atom moved and the spins started along c. All the others leave it out.", "The hull is built from a list of measured and predicted phases of these elements, in the same method. Most of those were relaxed by a learned potential and then loosely by DFT, which in a few left the potential's cell as it was.", "The states at the Fermi level are averaged over about 0.1 eV.", "A label such as La1 counts that element's sites, in the structure's order.", "The formation energy is relative to double hcp La, α-Ga and grey Sn.", "Our list of phases has no other structure of this formula, so none was compared.", "r²SCAN puts grey tin, the reference for Sn, about 0.1 eV per atom too far below white tin, the metal (against the real difference in Mehl et al., arXiv:2010.07168). So a metal's formation energy can be about 0.1 eV too high for each Sn atom, as our fit to measured intermetallics also finds, with a wide scatter. That changes its energy above the hull only where elemental Sn is a competing phase.", "r²SCAN can give a metal moments that are too large, or that the real one lacks, and can choose the wrong order."], "caution": "Some of these results are doubtful; see the notes after them.", "structure": {"cell": {"a": 4.442, "b": 27.102, "c": 4.506}, "sites": [["La", "4c", 0, 0.0683, 0.25], ["La", "4c", 0, 0.7024, 0.25], ["Ga", "4c", 0, 0.388, 0.25], ["Ga", "4c", 0, 0.4783, 0.25], ["Sn", "4c", 0, 0.8296, 0.25]], "relaxed_in": "r²SCAN", "before_relaxation": {"source": "a guess, made by putting other elements into a structure that a learned potential had relaxed, and scaling its cell", "space_group": "Cmcm", "cell": {"a": 4.382, "b": 27.164, "c": 4.536}, "sites": [["La", "4c", 0, 0.0709, 0.25], ["La", "4c", 0, 0.7023, 0.25], ["Ga", "4c", 0, 0.3854, 0.25], ["Ga", "4c", 0, 0.478, 0.25], ["Sn", "4c", 0, 0.827, 0.25]]}}, "values": {"formation_energy_eV_per_atom": -0.839, "energy_above_hull_meV_per_atom": 20, "cohesive_energy_eV_per_atom": 4.2, "band_gap_eV": 0.0, "states_at_fermi_level_per_eV_per_atom": 0.35, "unenhanced_sommerfeld_coefficient_mJ_per_K2_per_mol_of_atoms": 0.84, "density_g_per_cm3": 6.56, "volume_Å3_per_atom": 27.12, "magnetic_order": "antiferromagnetic", "kind_of_order_is_decided_in_this_method": false, "net_moment_μB_per_formula_unit": 0.0, "formation_energy_with_spin_orbit_eV_per_atom": -0.842, "band_gap_with_spin_orbit_eV": 0.0, "states_at_fermi_level_with_spin_orbit_per_eV_per_atom": 0.35, "dimensions_of_bonding": 3, "is_polar": false, "nearest_neighbours_Å": {"Ga–Ga": 2.45, "Ga–Sn": 2.73, "La–Sn": 3.28, "La–Ga": 3.3}, "neighbours": {"La1": "10 Ga (2 at 3.30, 4 at 3.38 and 4 at 3.41 Å) and 2 Sn at 3.57 Å", "La2": "5 Sn (4 at 3.28 and 1 at 3.45 Å), 2 Ga at 3.33 Å and 4 La at 4.08 Å", "Ga1": "1 Ga at 2.45 Å, 2 Sn at 2.73 Å and 6 La (2 at 3.33 and 4 at 3.38 Å)", "Ga2": "3 Ga (1 at 2.45 and 2 at 2.54 Å) and 6 La (2 at 3.30 and 4 at 3.41 Å)", "Sn": "2 Ga at 2.73 Å (109° apart) and 7 La (4 at 3.28, 1 at 3.45 and 2 at 3.57 Å)"}, "lowest_mixture_of_other_formulas": [{"formula": "LaGa2", "space_group": "P6/mmm", "share_of_atoms": 0.6, "formation_energy_eV_per_atom": -0.819, "structure_is_from": "the Materials Project"}, {"formula": "LaSn", "space_group": "Cmcm", "share_of_atoms": 0.4, "formation_energy_eV_per_atom": -0.919, "structure_is_from": "the Materials Project"}], "energy_above_that_mixture_meV_per_atom": 20}, "notes_on_the_results": {"notes": ["The magnetic order is undecided, since the lowest states are too close to rank with confidence."]}, "run_times": {"relaxation_and_ground_state": ["The learned potential PET-MAD, first guess at the structure, which DFT may not use (10 atoms): 11 s on 4 vCPUs (AMD EPYC).", "r²SCAN single point, 6 runs (10 atoms): from 15 s (120 k-points, light settings) to 46 s (120 k-points, spin-polarised, light settings) on 4 vCPUs (AMD EPYC), summing to 2.7 min.", "r²SCAN single point, 10 runs (spin-polarised): from 10 s (20 atoms, 60 k-points, light settings) to 64 s (20 atoms, 100 k-points, light settings) on 16 vCPUs, summing to 5.0 min.", "r²SCAN relaxation (10 atoms, 243 k-points, spin-polarised, 6 steps): 30 s on 16 vCPUs (AMD EPYC).", "r²SCAN single point with band energies (20 atoms, 216 k-points, bands at 94 k-points, spin-polarised): 88 s on 16 vCPUs (AMD EPYC).", "r²SCAN single point with density of states (20 atoms, 50 k-points, 400-point k-mesh for the density of states, spin-polarised): 64 s on 16 vCPUs (AMD EPYC).", "r²SCAN+SOC single point with density of states (20 atoms, 50 k-points, 400-point k-mesh for the density of states): 4.0 min on 16 vCPUs (AMD EPYC).", "Together these used 3.4 vCPU-hours."]}}